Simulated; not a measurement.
{"formula": "Sc2TeSe", "space_group": "P-6m2", "property": "optical response and colour of a metal", "method": {"name": "r²SCAN", "program": "dft", "known_error": "In our tests on 21 metals, its reflectance near 633 nm missed the measured one by 4 percentage points in the median, but by 19 to 28 in copper, TiN and AuAl₂, and in an earlier test by 38 in VN."}, "notes": ["The spectrum is that of independent particles, without local fields or spin–orbit coupling. The free electrons' damping isn't calculated, but taken as 0.1 eV. The transitions between bands are smeared by 0.1 eV, and their lifetimes, which would smooth peaks and dips, are left out.", "A reflectance is a flat surface's at normal incidence, and the colour is that of its mirror reflection in daylight. They and ε are means over polarisations. The film is free-standing and has that mean ε, and the sunlight is AM1.5G. The sphere is far smaller than the wavelength, and a value for a range is a mean over photon energy. The dip is the lowest clear local minimum from 390 to 750 nm, and its place is only rough.", "The lowest plasmon is taken as the first energy at which ε₁ rises through zero with an ε₂ under 2, or under 5 if that zero is sharp. The strongest peak of energy loss can lie far higher. Over 8 eV ε₁ often grazes zero, so the plasmon can be many eV wide, and another zero could have counted. Its energy hasn't been tested against measurement."], "caution": "The crystal's structure or ground state is in some doubt; see the notes after the results.", "values": {"unscreened_plasma_energy_of_free_electrons_eV": 2.76, "least_unscreened_plasma_energy_over_polarisations_eV": 2.61, "polarisation_of_plasmon_and_onset": "along c", "lowest_plasmon_eV": 8.12, "interband_onset_eV": null, "reflectance_percent": {"450 nm": 21, "550 nm": 21, "633 nm": 34, "650 nm": 37}, "permittivity_at_633_nm": {"ε1": -0.63, "ε2": 5.1}, "dip_in_reflectance": {"wavelength_nm": 480, "reflectance_percent": 20}, "interband_ε2": {"0.5 eV": 46, "0.75 eV": 25, "1 eV": 19, "1.25 eV": 14, "1.5 eV": 11, "2 eV": 4.7, "3 eV": 4.4, "5 eV": 7.4}, "plasmonic_quality_−ε1/ε2_at_633_nm": 0.13, "colour_CIELAB": {"L*": 56, "a*": 11, "b*": 4, "C*": 12}, "sunlight_absorbed_by_an_opaque_piece_percent": 57, "daylight_through_a_10_nm_film_percent": 65, "width_of_hyperbolic_range_eV": 0.0, "absorption_of_a_small_sphere_in_water_um2_per_um3": {"400 to 700 nm": 21, "700 to 1350 nm": 12}, "mean_interband_ε2_from_800_to_2500_nm": 20}, "structure": {"cell": {"a": 3.957, "c": 6.813}, "sites": [["Sc", "2g", 0, 0, 0.2673], ["Te", "1c", "1/3", "2/3", 0], ["Se", "1f", "2/3", "1/3", 0.5]], "relaxed_in": "r²SCAN", "starting_structure": "a calculated one from the Open Quantum Materials Database"}, "ground_state": {"method": "r²SCAN", "program": "dft", "energy_above_hull_meV_per_atom": 66, "magnetic_order": "none"}, "notes_on_the_results": {"notes": ["The free electrons' plasma energy is 2.76 eV (2.6 across c and 3.0 along c). The plasmon is given for light polarised along c, where the crystal conducts best. That polarisation's ε₁ first rises through zero at 2.09 eV, but with an ε₂ of 4.7 that is too damped to count as a plasmon. With such a loss a zero counts only if its width is under a fifth of its energy, and this one's width is 0.73 eV. The lowest zero that is sharp, or has little loss, is the plasmon at 8.12 eV.", "Up to 8 eV, the mean ε₂ of the transitions between bands has a local peak of 9.1 at 6.1 eV. For light polarised along c, the ε₂ of the transitions between bands is already over 1 at 0.3 eV, the lowest energy that is looked at, so no onset is given. A clear window, in which it stays under 1 just above the plasmon, is looked for only where the plasmon lies under 5 eV.", "At 633 nm, by axis, ε is −0.01 + 4.9i across c and −1.9 + 5.4i along c. Depending on the polarisation, it reflects 31% across c and 42% along c, a contrast of 11 points.", "Between 0.5 and 5 eV, a small sphere of it in water absorbs with its most prominent peak at 1.94 eV, where its cross-section for each volume is 31 μm² per μm³ and ε is −2.1 + 5.6i for the polarisation that absorbs most. By 5 eV that cross-section has risen further, to 39. The sphere's plasmon needs ε₁ near −3.5 and a small ε₂.", "From 6.18 eV to 6.83 eV, ε₁ is negative for one polarisation and positive for another, and that is the widest of several such stretches. But to count as hyperbolic it has to be larger in size than ε₂ in both, and no such range is 0.05 eV wide. Within that stretch it comes nearest at 6.38 eV, where ε is 1.3 + 8.3i across c and −1.1 + 6.8i along c.", "The remaining notes are on the crystal's structure and ground state.", "The crystal lies 66 meV per atom above another structure of this formula, one built by analogy with a form of Sc₂CTe, in space group P6_3/mmc."]}, "run_times": {"this_property": ["r²SCAN single point with independent-particle optics (4 atoms, 847 k-points, 65 bands, k·p interpolation between the k-points): 39 s on 4 vCPUs (AMD EPYC)."]}}